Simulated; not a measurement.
{"formula": "Ca2NiAl4Si2", "space_group": "I4/mmm", "property": "orbital make-up of the electronic states", "method": {"name": "r²SCAN, with Löwdin's projections of the states", "program": "our DFT code", "known_error": "In our tests on 61 crystals, our DFT code and VASP agreed within 0.05 eV on a centre and 1 point on a share nine times in ten, but another choice of orbitals often changes a share by 10 to 60% of itself, and typically moves a centre by 0.1 eV, or by 0.3 for an early metal's d and 0.7 for a metal's p."}, "notes": ["Our DFT code projects the states on free atoms' orbitals, made orthogonal by Löwdin's method, and our own script averages over energy, so counts and shares are approximate.", "A shell's centre is the mean energy of the middle 80% of its filled states, over all its element's atoms, and its marks are the means around their 10% and 90% points. Its count includes its share of the bonds, so a formally empty shell has one too.", "Energies are from the Fermi level, and states are counted down to −12 eV, or −17 for Al 3p and Si 3p. A shell may have gaps between its marks, so its centre is a mean and needn't be a level. Weight in a distant band can pull a mark far out, and the centre too.", "Densities of states are of both spins, and are converged to about 5%, except beside narrow peaks and in dips. Those at the Fermi level are averaged over about 0.1 eV, so beside a steep edge they take in its tail.", "The rest of the states lies in shells that aren't named, such as most elements' outer s, or in no orbital, as between the atoms. Most metals' empty p shells aren't projected on, so their neighbours' counts and shares take in part of that weight.", "The empty d shell of Ca is projected on for the shares, and not for the counts.", "The d shell of Ca is wide enough to take in part of the neighbours' states, so its weight at the Fermi level can be too high."], "structure": {"cell": {"a": 4.121, "c": 19.726}, "sites": [["Ca", "4e", 0, 0, 0.1872], ["Ni", "2a", 0, 0, 0], ["Al", "8g", 0, 0.5, 0.0664], ["Si", "4e", 0, 0, 0.3487]], "relaxed_in": "r²SCAN", "starting_structure": "a calculated one, made by putting other elements into a structure from the Materials Project or the Crystallography Open Database and relaxing it with the learned potential PET-OMat"}, "values": {"filled_shells": {"Ni 3d": {"electrons_per_atom": 8.9, "centre_eV": -2.93, "lower_mark_eV": -4.1, "upper_mark_eV": -2.0}, "Al 3p": {"electrons_per_atom": 2.2, "centre_eV": -4.3, "lower_mark_eV": -9.0, "upper_mark_eV": -1.2}, "Si 3p": {"electrons_per_atom": 3.6, "centre_eV": -2.97, "lower_mark_eV": -5.8, "upper_mark_eV": -1.2}}, "states_at_the_fermi_level_per_eV_per_atom": 0.32, "mean_states_per_eV_per_atom_in_ranges_from_the_fermi_level": {"−1.5 to 0 eV": 0.21, "−0.3 to 0 eV": 0.17, "0 to 0.3 eV": 0.3, "0 to 1.5 eV": 0.37}, "shares_at_the_fermi_level_percent": {"Ca 3d": 35, "Si 3p": 19, "Al 3p": 16, "Ni 3d": 7, "the rest": 23}, "states_at_the_fermi_level_per_eV_per_atom_of_its_element": {"Ca 3d": 0.51, "Ni 3d": 0.2, "Al 3p": 0.11, "Si 3p": 0.28}}, "ground_state": {"method": "r²SCAN", "program": "our DFT code", "energy_above_hull_meV_per_atom": 0, "magnetic_order": "none"}, "notes_on_the_results": {"notes": ["Within 1.5 eV of the Fermi level the density of states, per eV and atom and averaged over about 0.1 eV, is highest (0.54) at the upper end of that range. Within 1.5 eV of the Fermi level it is lowest (0.13) at −0.20 eV."]}, "run_times": {"this_property": ["Our DFT code, r²SCAN single point with density of states, 2 runs (9 atoms, 9×9×9 k-mesh, 16×16×16 k-mesh for the density of states): 17 s each on 16 vCPUs (AMD EPYC).", "Of these, the runs added for the analysis of the shells (methods run: r²SCAN) used 4.5 vCPU-minutes.", "Of these, the runs added for the analysis of the Fermi level (methods run: r²SCAN) used 4.5 vCPU-minutes.", "A calculation may also rest on runs that weren't added for it."]}}